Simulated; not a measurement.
{"series": "A molecule breaks one of a surface atom's bonds (the etchant: HF; the proton's relay: H₂O; the surface: amorphous Si₂N₂O with 1.7 NH₂, 3.4 OH and 3.4 NH per nm²; the site: 2; the bond: to *O (a back bond); the atom's bonds to the solid: 3)", "what_changes": "the atom's end groups", "about": "These values are gathered from the members' own records, and the series may have further members that aren't given here. A pair of members is compared in the methods that have both. The methods disagree on it if two put it in opposite orders, each by more than any stated margin, and it's otherwise too close to tell if one is within that margin. Signs are counted likewise. A percentage is null where the mean size is within the margin. Agreement between methods doesn't show that they're right.", "quantities": [{"quantity": "the barrier from the lowest earlier minimum on the surface to the saddle, in eV", "methods_and_checks": ["Plane-wave PAW DFT on slabs in VASP 6.6.1, with no zero-point terms. A learned potential proposed the structures, r²SCAN+rVV10 converged them, and any other method is a single point on those. Where 17 saddles from the same search were set against experiments, mostly for small molecules on silicon and metals, r²SCAN+rVV10's energy from the gas was off by 0.38 eV on average (70% of their mean size), and too low in 16. Against seven measured activation energies of eliminations from silanes, halodisilanes and germanes in the gas, r²SCAN+rVV10 with zero-point terms was off by 0.18 eV on average (8%), and missed our mark on the changes between like reactions (0.28 eV off, or about 100% of their mean size). On those molecules ωB97M-V (7%) and CCSD(T) (5%) met our marks. The highest step of one atom's removal didn't predict the measured activation energies of eight whole etches of Si and SiO₂, and missed our mark. Three of those, all by halogens or their atoms, had a stage for which no path to a stable product was found, and the other five were off by 0.8 eV on average (about 80%). These checks, and any counts of repeated searches, are from calculations in our DFT code, another code. The quickest 26 of 28 steps that were searched afresh in both codes had the same sort of outcome, though in one a search found only a part of the path. Their r²SCAN+rVV10 barriers and other energies differed by a mean 0.018 eV (under 2%), and by at most 0.05 eV but for two reaction energies (0.13 and 0.28 eV), whose searches probably found different products. The other 2 weren't compared. RPBE has no dispersion term, so can put a state that dispersion binds, as it does a large adsorbed molecule, far too high. The methods' agreement is therefore also counted without it."], "members": [{"member": "(NH₂)", "note": "Its own record lists a doubt.", "r²SCAN+rVV10": 0.87, "HSE06-D3(BJ)": 1.04, "rev-vdW-DF2": 0.91, "RPBE": 1.26}, {"member": "F", "note": "Its own record lists a doubt. Its path passes a lower adduct in which the bond stays as a dative one (intermediate 2, 0.18 eV below the product in r²SCAN+rVV10 with the relay still bound, and perhaps far less without it), and like steps that are written as additions stop at that adduct.", "r²SCAN+rVV10": 0.92, "HSE06-D3(BJ)": 1.03, "rev-vdW-DF2": 0.99, "RPBE": 1.35}], "agreement": {"margin": 0.03, "all methods but RPBE": {"on_each_member's_sign": {"agree": 2, "disagree": 0}, "on_each_pair's_order": {"agree": 0, "disagree": 0, "too_close_to_tell": 1}}, "all methods": {"on_each_member's_sign": {"agree": 2, "disagree": 0}, "on_each_pair's_order": {"agree": 0, "disagree": 0, "too_close_to_tell": 1}}, "HSE06-D3(BJ) against r²SCAN+rVV10": {"on_each_member's_sign": {"agree": 2, "disagree": 0}, "on_each_pair's_order": {"agree": 0, "disagree": 0, "too_close_to_tell": 1}, "mean_difference": 0.14, "mean_absolute_difference_as_percent_of_the_mean_size": 15.6, "mean_absolute_difference_in_changes_between_members_as_percent_of_their_mean_size": 120.0}, "rev-vdW-DF2 against r²SCAN+rVV10": {"on_each_member's_sign": {"agree": 2, "disagree": 0}, "on_each_pair's_order": {"agree": 1, "disagree": 0}, "mean_difference": 0.055, "mean_absolute_difference_as_percent_of_the_mean_size": 6.1, "mean_absolute_difference_in_changes_between_members_as_percent_of_their_mean_size": 60.0}, "RPBE against r²SCAN+rVV10": {"on_each_member's_sign": {"agree": 2, "disagree": 0}, "on_each_pair's_order": {"agree": 1, "disagree": 0}, "mean_difference": 0.41, "mean_absolute_difference_as_percent_of_the_mean_size": 45.8, "mean_absolute_difference_in_changes_between_members_as_percent_of_their_mean_size": 80.0}}}, {"quantity": "the largest rise on the whole way from the reactants to the products, any desorption included, in eV", "methods_and_checks": ["Plane-wave PAW DFT on slabs in VASP 6.6.1, with no zero-point terms. A learned potential proposed the structures, r²SCAN+rVV10 converged them, and any other method is a single point on those. Where 17 saddles from the same search were set against experiments, mostly for small molecules on silicon and metals, r²SCAN+rVV10's energy from the gas was off by 0.38 eV on average (70% of their mean size), and too low in 16. Against seven measured activation energies of eliminations from silanes, halodisilanes and germanes in the gas, r²SCAN+rVV10 with zero-point terms was off by 0.18 eV on average (8%), and missed our mark on the changes between like reactions (0.28 eV off, or about 100% of their mean size). On those molecules ωB97M-V (7%) and CCSD(T) (5%) met our marks. The highest step of one atom's removal didn't predict the measured activation energies of eight whole etches of Si and SiO₂, and missed our mark. Three of those, all by halogens or their atoms, had a stage for which no path to a stable product was found, and the other five were off by 0.8 eV on average (about 80%). These checks, and any counts of repeated searches, are from calculations in our DFT code, another code. The quickest 26 of 28 steps that were searched afresh in both codes had the same sort of outcome, though in one a search found only a part of the path. Their r²SCAN+rVV10 barriers and other energies differed by a mean 0.018 eV (under 2%), and by at most 0.05 eV but for two reaction energies (0.13 and 0.28 eV), whose searches probably found different products. The other 2 weren't compared. RPBE has no dispersion term, so can put a state that dispersion binds, as it does a large adsorbed molecule, far too high. The methods' agreement is therefore also counted without it."], "members": [{"member": "(NH₂)", "note": "Its own record lists a doubt. It includes the relay's own desorption. In r²SCAN+rVV10 its surface after the step lies 0.31 eV above the lowest product found, so a better way to the gas may need up to that much less.", "r²SCAN+rVV10": 1.37, "HSE06-D3(BJ)": 1.39, "rev-vdW-DF2": 1.38, "RPBE": 1.26}, {"member": "F", "note": "Its own record lists a doubt. Its path passes a lower adduct in which the bond stays as a dative one (intermediate 2, 0.18 eV below the product in r²SCAN+rVV10 with the relay still bound, and perhaps far less without it), and like steps that are written as additions stop at that adduct. It includes the relay's own desorption.", "r²SCAN+rVV10": 1.1, "HSE06-D3(BJ)": 1.15, "rev-vdW-DF2": 1.13, "RPBE": 1.35}], "agreement": {"margin": 0.03, "all methods but RPBE": {"on_each_member's_sign": {"agree": 2, "disagree": 0}, "on_each_pair's_order": {"agree": 1, "disagree": 0}}, "all methods": {"on_each_member's_sign": {"agree": 2, "disagree": 0}, "on_each_pair's_order": {"agree": 0, "disagree": 1}}, "HSE06-D3(BJ) against r²SCAN+rVV10": {"on_each_member's_sign": {"agree": 2, "disagree": 0}, "on_each_pair's_order": {"agree": 1, "disagree": 0}, "mean_difference": 0.035, "mean_absolute_difference_as_percent_of_the_mean_size": 2.8, "mean_absolute_difference_in_changes_between_members_as_percent_of_their_mean_size": 11.1}, "rev-vdW-DF2 against r²SCAN+rVV10": {"on_each_member's_sign": {"agree": 2, "disagree": 0}, "on_each_pair's_order": {"agree": 1, "disagree": 0}, "mean_difference": 0.02, "mean_absolute_difference_as_percent_of_the_mean_size": 1.6, "mean_absolute_difference_in_changes_between_members_as_percent_of_their_mean_size": 7.4}, "RPBE against r²SCAN+rVV10": {"on_each_member's_sign": {"agree": 2, "disagree": 0}, "on_each_pair's_order": {"agree": 0, "disagree": 1}, "mean_difference": 0.07, "mean_absolute_difference_as_percent_of_the_mean_size": 14.6, "mean_absolute_difference_in_changes_between_members_as_percent_of_their_mean_size": 133.3}}}, {"quantity": "the saddle's energy from the gas, in eV", "methods_and_checks": ["Plane-wave PAW DFT on slabs in VASP 6.6.1, with no zero-point terms. A learned potential proposed the structures, r²SCAN+rVV10 converged them, and any other method is a single point on those. Where 17 saddles from the same search were set against experiments, mostly for small molecules on silicon and metals, r²SCAN+rVV10's energy from the gas was off by 0.38 eV on average (70% of their mean size), and too low in 16. Against seven measured activation energies of eliminations from silanes, halodisilanes and germanes in the gas, r²SCAN+rVV10 with zero-point terms was off by 0.18 eV on average (8%), and missed our mark on the changes between like reactions (0.28 eV off, or about 100% of their mean size). On those molecules ωB97M-V (7%) and CCSD(T) (5%) met our marks. The highest step of one atom's removal didn't predict the measured activation energies of eight whole etches of Si and SiO₂, and missed our mark. Three of those, all by halogens or their atoms, had a stage for which no path to a stable product was found, and the other five were off by 0.8 eV on average (about 80%). These checks, and any counts of repeated searches, are from calculations in our DFT code, another code. The quickest 26 of 28 steps that were searched afresh in both codes had the same sort of outcome, though in one a search found only a part of the path. Their r²SCAN+rVV10 barriers and other energies differed by a mean 0.018 eV (under 2%), and by at most 0.05 eV but for two reaction energies (0.13 and 0.28 eV), whose searches probably found different products. The other 2 weren't compared. RPBE has no dispersion term, so can put a state that dispersion binds, as it does a large adsorbed molecule, far too high. The methods' agreement is therefore also counted without it."], "members": [{"member": "(NH₂)", "note": "Its own record lists a doubt.", "r²SCAN+rVV10": -0.85, "HSE06-D3(BJ)": -0.56, "rev-vdW-DF2": -0.7, "RPBE": 0.45}, {"member": "F", "note": "Its own record lists a doubt. Its path passes a lower adduct in which the bond stays as a dative one (intermediate 2, 0.18 eV below the product in r²SCAN+rVV10 with the relay still bound, and perhaps far less without it), and like steps that are written as additions stop at that adduct.", "r²SCAN+rVV10": -0.64, "HSE06-D3(BJ)": -0.41, "rev-vdW-DF2": -0.48, "RPBE": 0.58}], "agreement": {"margin": 0.03, "all methods but RPBE": {"on_each_member's_sign": {"agree": 2, "disagree": 0}, "on_each_pair's_order": {"agree": 1, "disagree": 0}}, "all methods": {"on_each_member's_sign": {"agree": 0, "disagree": 2}, "on_each_pair's_order": {"agree": 1, "disagree": 0}}, "HSE06-D3(BJ) against r²SCAN+rVV10": {"on_each_member's_sign": {"agree": 2, "disagree": 0}, "on_each_pair's_order": {"agree": 1, "disagree": 0}, "mean_difference": 0.26, "mean_absolute_difference_as_percent_of_the_mean_size": 34.9, "mean_absolute_difference_in_changes_between_members_as_percent_of_their_mean_size": 28.6}, "rev-vdW-DF2 against r²SCAN+rVV10": {"on_each_member's_sign": {"agree": 2, "disagree": 0}, "on_each_pair's_order": {"agree": 1, "disagree": 0}, "mean_difference": 0.155, "mean_absolute_difference_as_percent_of_the_mean_size": 20.8, "mean_absolute_difference_in_changes_between_members_as_percent_of_their_mean_size": 4.8}, "RPBE against r²SCAN+rVV10": {"on_each_member's_sign": {"agree": 0, "disagree": 2}, "on_each_pair's_order": {"agree": 1, "disagree": 0}, "mean_difference": 1.26, "mean_absolute_difference_as_percent_of_the_mean_size": 169.1, "mean_absolute_difference_in_changes_between_members_as_percent_of_their_mean_size": 38.1}}}, {"quantity": "the adsorption energy, in eV", "methods_and_checks": ["Plane-wave PAW DFT on slabs in VASP 6.6.1, with no zero-point terms. A learned potential proposed the structures, r²SCAN+rVV10 converged them, and any other method is a single point on those. Where 17 saddles from the same search were set against experiments, mostly for small molecules on silicon and metals, r²SCAN+rVV10's energy from the gas was off by 0.38 eV on average (70% of their mean size), and too low in 16. Against seven measured activation energies of eliminations from silanes, halodisilanes and germanes in the gas, r²SCAN+rVV10 with zero-point terms was off by 0.18 eV on average (8%), and missed our mark on the changes between like reactions (0.28 eV off, or about 100% of their mean size). On those molecules ωB97M-V (7%) and CCSD(T) (5%) met our marks. The highest step of one atom's removal didn't predict the measured activation energies of eight whole etches of Si and SiO₂, and missed our mark. Three of those, all by halogens or their atoms, had a stage for which no path to a stable product was found, and the other five were off by 0.8 eV on average (about 80%). These checks, and any counts of repeated searches, are from calculations in our DFT code, another code. The quickest 26 of 28 steps that were searched afresh in both codes had the same sort of outcome, though in one a search found only a part of the path. Their r²SCAN+rVV10 barriers and other energies differed by a mean 0.018 eV (under 2%), and by at most 0.05 eV but for two reaction energies (0.13 and 0.28 eV), whose searches probably found different products. The other 2 weren't compared. RPBE has no dispersion term, so can put a state that dispersion binds, as it does a large adsorbed molecule, far too high. The methods' agreement is therefore also counted without it."], "members": [{"member": "(NH₂)", "note": "Its own record lists a doubt.", "r²SCAN+rVV10": -1.72, "HSE06-D3(BJ)": -1.6, "rev-vdW-DF2": -1.61, "RPBE": -0.81}, {"member": "F", "note": "Its own record lists a doubt. Its path passes a lower adduct in which the bond stays as a dative one (intermediate 2, 0.18 eV below the product in r²SCAN+rVV10 with the relay still bound, and perhaps far less without it), and like steps that are written as additions stop at that adduct.", "r²SCAN+rVV10": -1.56, "HSE06-D3(BJ)": -1.44, "rev-vdW-DF2": -1.47, "RPBE": -0.78}], "agreement": {"margin": 0.03, "all methods but RPBE": {"on_each_member's_sign": {"agree": 2, "disagree": 0}, "on_each_pair's_order": {"agree": 1, "disagree": 0}}, "all methods": {"on_each_member's_sign": {"agree": 2, "disagree": 0}, "on_each_pair's_order": {"agree": 0, "disagree": 0, "too_close_to_tell": 1}}, "HSE06-D3(BJ) against r²SCAN+rVV10": {"on_each_member's_sign": {"agree": 2, "disagree": 0}, "on_each_pair's_order": {"agree": 1, "disagree": 0}, "mean_difference": 0.12, "mean_absolute_difference_as_percent_of_the_mean_size": 7.3, "mean_absolute_difference_in_changes_between_members_as_percent_of_their_mean_size": 0.0}, "rev-vdW-DF2 against r²SCAN+rVV10": {"on_each_member's_sign": {"agree": 2, "disagree": 0}, "on_each_pair's_order": {"agree": 1, "disagree": 0}, "mean_difference": 0.1, "mean_absolute_difference_as_percent_of_the_mean_size": 6.1, "mean_absolute_difference_in_changes_between_members_as_percent_of_their_mean_size": 12.5}, "RPBE against r²SCAN+rVV10": {"on_each_member's_sign": {"agree": 2, "disagree": 0}, "on_each_pair's_order": {"agree": 0, "disagree": 0, "too_close_to_tell": 1}, "mean_difference": 0.845, "mean_absolute_difference_as_percent_of_the_mean_size": 51.5, "mean_absolute_difference_in_changes_between_members_as_percent_of_their_mean_size": 81.2}}}, {"quantity": "the reaction energy, in eV", "methods_and_checks": ["Plane-wave PAW DFT on slabs in VASP 6.6.1, with no zero-point terms. A learned potential proposed the structures, r²SCAN+rVV10 converged them, and any other method is a single point on those. Where 17 saddles from the same search were set against experiments, mostly for small molecules on silicon and metals, r²SCAN+rVV10's energy from the gas was off by 0.38 eV on average (70% of their mean size), and too low in 16. Against seven measured activation energies of eliminations from silanes, halodisilanes and germanes in the gas, r²SCAN+rVV10 with zero-point terms was off by 0.18 eV on average (8%), and missed our mark on the changes between like reactions (0.28 eV off, or about 100% of their mean size). On those molecules ωB97M-V (7%) and CCSD(T) (5%) met our marks. The highest step of one atom's removal didn't predict the measured activation energies of eight whole etches of Si and SiO₂, and missed our mark. Three of those, all by halogens or their atoms, had a stage for which no path to a stable product was found, and the other five were off by 0.8 eV on average (about 80%). These checks, and any counts of repeated searches, are from calculations in our DFT code, another code. The quickest 26 of 28 steps that were searched afresh in both codes had the same sort of outcome, though in one a search found only a part of the path. Their r²SCAN+rVV10 barriers and other energies differed by a mean 0.018 eV (under 2%), and by at most 0.05 eV but for two reaction energies (0.13 and 0.28 eV), whose searches probably found different products. The other 2 weren't compared. RPBE has no dispersion term, so can put a state that dispersion binds, as it does a large adsorbed molecule, far too high. The methods' agreement is therefore also counted without it."], "members": [{"member": "(NH₂)", "note": "Its own record lists a doubt. It's to the lowest product found, which is at another bond or site than the path. The path's own is -0.34 eV in r²SCAN+rVV10.", "r²SCAN+rVV10": -0.65, "HSE06-D3(BJ)": -0.61, "rev-vdW-DF2": -0.49, "RPBE": -0.09}, {"member": "F", "note": "Its own record lists a doubt. Its path passes a lower adduct in which the bond stays as a dative one (intermediate 2, 0.18 eV below the product in r²SCAN+rVV10 with the relay still bound, and perhaps far less without it), and like steps that are written as additions stop at that adduct. It's to the lowest product found. The path's own is -0.46 eV in r²SCAN+rVV10.", "r²SCAN+rVV10": -0.51, "HSE06-D3(BJ)": -0.35, "rev-vdW-DF2": -0.4, "RPBE": -0.04}], "agreement": {"margin": 0.03, "all methods but RPBE": {"on_each_member's_sign": {"agree": 2, "disagree": 0}, "on_each_pair's_order": {"agree": 1, "disagree": 0}}, "all methods": {"on_each_member's_sign": {"agree": 2, "disagree": 0}, "on_each_pair's_order": {"agree": 1, "disagree": 0}}, "HSE06-D3(BJ) against r²SCAN+rVV10": {"on_each_member's_sign": {"agree": 2, "disagree": 0}, "on_each_pair's_order": {"agree": 1, "disagree": 0}, "mean_difference": 0.1, "mean_absolute_difference_as_percent_of_the_mean_size": 17.2, "mean_absolute_difference_in_changes_between_members_as_percent_of_their_mean_size": 85.7}, "rev-vdW-DF2 against r²SCAN+rVV10": {"on_each_member's_sign": {"agree": 2, "disagree": 0}, "on_each_pair's_order": {"agree": 1, "disagree": 0}, "mean_difference": 0.135, "mean_absolute_difference_as_percent_of_the_mean_size": 23.3, "mean_absolute_difference_in_changes_between_members_as_percent_of_their_mean_size": 35.7}, "RPBE against r²SCAN+rVV10": {"on_each_member's_sign": {"agree": 2, "disagree": 0}, "on_each_pair's_order": {"agree": 1, "disagree": 0}, "mean_difference": 0.515, "mean_absolute_difference_as_percent_of_the_mean_size": 88.8, "mean_absolute_difference_in_changes_between_members_as_percent_of_their_mean_size": 64.3}}}]}